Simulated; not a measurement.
{"formula": "Mo3Sb7", "space_group": "Im-3m", "property": "electron–phonon coupling and superconductivity", "method": {"name": "Harmonic phonons and their coupling to the electrons by linear response in r²SCAN, without spin–orbit coupling, and then the isotropic Eliashberg equations, with an assumed μ* of 0.13, the conventional value (arXiv:cond-mat/9604124), which we take at the phonons' root mean square energy", "program": "dft", "known_error": "In our tests on 39 superconductors it gave 0.3 to 5.5 times the measured transition temperature, and typically 1.3 times, on 20 its λ was typically 1.5 times the value inferred from experiment, and a few metals that hardly superconduct, or don't, got transitions of up to 12 K."}, "notes": ["The mesh of phonons stands for a supercell 17 Å wide. The electrons' smearing of 0.4 eV, with which the phonons were calculated, can hide a weak charge-density wave. For the sums over the Fermi surface, the phonons and their coupling were interpolated onto a much denser mesh.", "Our own script gets the gap at 0 K, which is Δ and not 2Δ, from the isotropic transition by Mitrović's fit, the coherence length from that gap, and the penetration depth from λ and the plasma energy, as means over directions for a crystal without defects."], "caution": "Some of these results are doubtful; see the notes after them.", "structure": {"cell": {"a": 9.62}, "sites": [["Mo", "12e", 0.342, 0, 0], ["Sb", "12d", 0.25, 0, 0.5], ["Sb", "16f", 0.1607, 0.1607, 0.1607]], "relaxed_in": "r²SCAN", "starting_structure": "a calculated one from the Materials Project"}, "values": {"electron_phonon_coupling_lambda": 1.24, "lambda_by_the_element_that_moves": {"Mo": 0.25, "Sb": 0.99}, "three_lowest_branches_share_of_lambda_percent": 28, "most_strongly_coupled_share_of_the_zone_that_gives_half_of_lambda_percent": 44, "superconducting_temperature_K": 10, "superconducting_temperature_at_other_mu_star_K": {"0.10": 12, "0.16": 8.6}, "superconducting_temperature_anisotropic_K": 11, "superconducting_temperature_by_mcmillans_formula_K": 10, "superconducting_temperature_by_allen_and_dynes_formula_K": 11, "superconducting_gap_meV": 1.8, "gap_spread_percent": 25, "london_penetration_depth_nm": 120, "coherence_length_nm": 12, "sommerfeld_coefficient_with_phonon_enhancement_mJ_per_K2_per_mol_of_formula_units": 45, "states_of_both_spins_at_fermi_level_per_eV_per_atom": 0.86, "plasma_energy_eV": 2.4, "root_mean_square_fermi_speed_1e6_m_per_s": 0.24, "coupling_weighted_logarithmic_mean_phonon_energy_meV": 10, "coupling_weighted_root_mean_square_phonon_energy_meV": 14, "lambda_times_mean_square_phonon_energy_meV2": 230, "phonon_energy_below_which_half_of_lambda_lies_meV": 11, "highest_phonon_energy_meV": 30}, "measured": ["The measured superconducting critical temperature is 2.35 K, in the slightly tetragonal phase below 53 K, by heat capacity, on a single crystal (Yan et al., arXiv:1303.1106, 2013).", "The measured Sommerfeld coefficient is 31.8 mJ/K² per mole of formula units, in the slightly tetragonal phase below 53 K, from 2.8 to 7.7 K, by heat capacity, on a single crystal (Yan et al., arXiv:1303.1106, 2013).", "A measured coefficient includes the enhancement of the electrons' mass by phonons and by spin fluctuations.", "Measured: Sommerfeld coefficient 3.18 mJ/(K² mol of atoms) (in the slightly tetragonal phase below 53 K, from 2.8 to 7.7 K, by heat capacity, on a single crystal).", "Measured: electron–phonon coupling constant 0.57 (polycrystal, by McMillan's formula, McMillan equation).", "Measured: superconducting temperature 2.31 K.", "Measured: superconducting temperature 2.2 K (Ir3Ge7 type)."], "ground_state": {"method": "r²SCAN", "program": "dft", "energy_above_hull_meV_per_atom": 1, "magnetic_order": "none"}, "notes_on_the_results": {"notes": ["The anisotropic transition temperature is from equations that let the gap vary over the Fermi surface, and follow the density of states away from the Fermi level. At a quarter of that temperature, the middle 90% of the states at the Fermi level have gaps of 1.66 to 2.13 meV, a spread of 25% of their mean.", "With an eighth of the points on the mesh for the Fermi surface, λ comes out 2% lower, and the transition 0.3 K lower. The full mesh's density of states is within 3% of the converged one. The phonons' own mesh wasn't refined."]}, "run_times": {"this_property": ["r²SCAN single point, 2 runs (20 atoms): 4 s (3×3×3 k-mesh) and 12 s (6×6×6 k-mesh) on 4 vCPUs.", "r²SCAN relaxation (20 atoms, 5×5×5 k-mesh, 2 steps): 9 s on 16 vCPUs (AMD EPYC).", "r²SCAN DFPT electron–phonon coupling with its ground state, Boltzmann resistivity and Eliashberg equations (20 atoms, 4×4×4 k-mesh, 2×2×2 q-mesh, 10×10×10 fine k- and q-mesh): 12 min on 60 vCPUs (AMD EPYC).", "Together these used 12 vCPU-hours."]}}